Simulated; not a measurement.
{"reaction": "VCl4 → VCl3 + Cl", "what": "Loss of Cl from vanadium tetrachloride as a radical, in the gas", "about": "Each species is calculated as one uncharged molecule in vacuum, in its lowest form found, whatever its form in a real solid, liquid or vapour. Molecules are chosen to fill series, and some have never been made.", "series": ["Loss of Cl from MCl4 as a radical, in the gas", "Loss of X from VCl3X as a radical, in the gas", "Loss of X from VX4 as a radical, in the gas", "Loss of Cl from VClₙ as a radical, in the gas"], "method": {"program": "The DFT code, in Gaussian basis sets, with all electrons and scalar relativity (X2C).", "structures": "Shapes, conformers and spins were searched with the learned potential OrbMol-v2. The lowest few of each spin were then relaxed in PBE0-D3(BJ), which also gave the harmonic vibrations. That used x2c-TZVPPall on C and H, and the energies' basis on other atoms.", "energies": "Single points on those structures, each with a search for lower electronic states, in x2c-TZVPPall (quadruple zeta from K on) with added diffuse functions, and with no counterpoise correction. Open shells are unrestricted, and so is a singlet where that lowers it. Each species has the spin that is lowest in ωB97M-V, which is the main method. ωB97M(2) is a double hybrid. Its second-order term can fail badly for a partly filled d shell, above all in the first row.", "CCSD(T)": "On restricted Hartree–Fock orbitals, in x2c-TZVPPall, plus MP2's change on going to x2c-QZVPPall with added diffuse functions. Hf to Hg instead have cc-pwCVTZ-PP and cc-pwCVQZ-PP, with core potentials. The valence is correlated, with any shells just under it, and the rest is frozen. It isn't extrapolated to a complete basis. Where CCSD(T)'s reference wasn't Hartree–Fock's lowest determinant, both runs of MP2 kept that reference, by maximum overlap. ", "thermal_terms": "An ideal gas at 1 bar, of rigid rotors with PBE0-D3(BJ)'s unscaled harmonic vibrations. The entropy of modes under about 100 cm⁻¹ is damped by Grimme's formula. Only one conformer counts, so entropies and free energies of floppy molecules are rough. All the methods share these terms, and the spin–orbit shift.", "charges_and_bond_orders": "Intrinsic charges and spin populations come from the DFT code's own form of intrinsic atomic orbitals, and bond orders are Wiberg–Mayer indices in similar orbitals.", "spin_orbit_coupling": "Only degenerate radicals' first-order lowering is counted, from their PBE0 orbitals, or for a free atom from the DFT code's built-in PBE atom."}, "check_against_measurements": "On 30 measured transition metals' bond enthalpies (nearly all to F, Cl or methyl, and none of them to Zr or Hf), ωB97M-V is off by a mean of 18 kJ/mol (4.8%), and passes the marks that were set beforehand. Its changes between like molecules are 23% off, and 47 of the 49 clear ones have the right sign. The other methods' mean errors are PBE0-D3(BJ) 3.7%, r²SCAN-D4 6.2%, ωB97M(2) 5.3%, CCSD(T) 3.8% on 25. CCSD(T)'s leaves out 1 case with a free Cu atom or opposed spins, withheld by a rule made after this check showed that such values can be far off.", "check_of_the_search": "Of 139 random reactions that were searched again, with 2.5 times the effort and other random starts, 0 of 263 species and 2 of 32 saddles came out over 4 kJ/mol lower. The largest fall in a barrier was 41 kJ/mol (13%). The reaction enthalpies moved by a mean of 0.1 kJ/mol (0.04%). That leaves out 1 whose repeat hadn't ended.", "doubts": ["Some of these results are doubtful; see the notes after them."], "products_less_reactants": {"enthalpy_at_298_K_kJ_per_mol": {"ωB97M-V": 275.8, "PBE0-D3(BJ)": 293.9, "r²SCAN-D4": 336.9, "ωB97M(2)": 316.3, "CCSD(T)": 297.5}, "agreement": "The 5 values agree on its sign. They span 61 kJ/mol, or 22% of ωB97M-V's.", "its_parts_kJ_per_mol": {"ωB97M-V electronic energy": 282.4, "spin–orbit shift": -4.6, "PBE0-D3(BJ) zero-point energy": -5.1, "heating to 298 K": 3.1}, "PBE0-D3(BJ)_entropy_at_298_K_J_per_mol_K": 143, "ωB97M-V_Gibbs_energy_at_1_bar_kJ_per_mol": {"298 K": 233, "500 K": 204, "700 K": 175}, "D3(BJ)_dispersion's_part_of_PBE0's_value_kJ_per_mol": 8.8}, "the_broken_bond_in_PBE0-D3(BJ)": {"ligand": "Cl", "distances_Å": {"V–Cl": 2.125}, "bond_order": 1.05, "relaxed_force_constant_N_per_m": 277, "ligand's_intrinsic_charge_e": -0.29, "ligand's_Bader_charge_e": -0.47, "electronic_energy_to_part_the_unrelaxed_fragments_kJ_per_mol": 333, "their_relaxation_afterwards_kJ_per_mol": {"the rest": -32, "the ligand": 0}}, "ceilings_on_the_rate": {"method": "A rough ceiling, as no path was searched: the equilibrium constant, times the rate at which the two products would rejoin if every collision of hard spheres 5 Å across did so, and at most kT/h. A barrier to rejoining, a change of spin or the need to line up makes the real rate lower, perhaps by powers of ten. It's the forward rate alone, in the high-pressure limit, so a small molecule at a reactor's pressure can be far slower, and a surface far faster. The rates aren't checked against measurements, and an error of 10 kJ/mol changes one 8-fold at 300 °C. The methods share their entropies, whose error can be tenfold too, and isn't in the spread.", "200 °C": {"log10_of_the_rate_per_s": {"ωB97M-V": -13.1, "PBE0-D3(BJ)": -15.1, "r²SCAN-D4": -19.8, "ωB97M(2)": -17.6, "CCSD(T)": -15.5}, "spread_across_methods_in_powers_of_ten": 6.7, "in_ωB97M-V": {"set_by": "the products' parting", "ΔH_kJ_per_mol": 276, "log10_of_the_prefactor_of_exp(−ΔH/RT)_per_s": 17.4}}, "300 °C": {"log10_of_the_rate_per_s": {"ωB97M-V": -7.8, "PBE0-D3(BJ)": -9.5, "r²SCAN-D4": -13.4, "ωB97M(2)": -11.5, "CCSD(T)": -9.8}, "spread_across_methods_in_powers_of_ten": 5.6, "in_ωB97M-V": {"set_by": "the products' parting", "ΔH_kJ_per_mol": 276, "log10_of_the_prefactor_of_exp(−ΔH/RT)_per_s": 17.3}}, "400 °C": {"log10_of_the_rate_per_s": {"ωB97M-V": -4.1, "PBE0-D3(BJ)": -5.5, "r²SCAN-D4": -8.8, "ωB97M(2)": -7.2, "CCSD(T)": -5.8}, "spread_across_methods_in_powers_of_ten": 4.7, "in_ωB97M-V": {"set_by": "the products' parting", "ΔH_kJ_per_mol": 276, "log10_of_the_prefactor_of_exp(−ΔH/RT)_per_s": 17.3}}}, "species": [{"species": "VCl4", "name": "vanadium tetrachloride", "formula": "Cl4V", "spin": "doublet", "⟨S²⟩_in_ωB97M-V": 0.76, "starts_relaxed": {"by the learned potential": 16, "by DFT, until clearly higher": 5}, "in_PBE0-D3(BJ)": {"bonds_to_the_centre": [{"ligand": "Cl", "count": 4, "distances_Å": {"V–Cl": 2.124}, "bond_order": 1.05, "relaxed_force_constant_N_per_m": 277, "ligand's_intrinsic_charge_e": -0.29}], "angles_degrees": {"Cl–V–Cl": [107, 111]}, "centre's_charge_e": {"intrinsic": 1.17, "Bader": 1.88}, "centre's_intrinsic_spin_population": 1.02, "dipole_moment_D": 0.0, "highest_filled_level_eV": -8.09, "orbital_gap_eV": 3.28, "zero_point_energy_kJ_per_mol": 14.8, "entropy_at_298_K_J_per_mol_K": 364, "strongest_harmonic_infrared_bands_[cm⁻¹,km/mol]": [[122, 6], [490, 292], [524, 110]], "atoms_Å": "V 0.000 0.000 0.000; Cl -0.163 1.701 -1.262; Cl -1.080 0.291 1.806; Cl 2.024 -0.345 0.547; Cl -0.780 -1.647 -1.091"}}, {"species": "VCl3", "name": "vanadium trichloride", "formula": "Cl3V", "spin": "triplet", "⟨S²⟩_in_ωB97M-V": 2.016, "spins_tried": ["singlet", "triplet"], "electronic_energies_of_other_low_spins_over_this_one_kJ_per_mol": {"broken-symmetry singlet (a mixture of spins, with ⟨S²⟩ = 0.93 in ωB97M-V)": {"ωB97M-V": 37.4, "PBE0-D3(BJ)": 37.2, "r²SCAN-D4": 33.5, "ωB97M(2)": 37.1}}, "starts_relaxed": {"by the learned potential": 22, "by DFT, until clearly higher": 10}, "in_PBE0-D3(BJ)": {"bonds_to_the_centre": [{"ligand": "Cl", "count": 1, "distances_Å": {"V–Cl": 2.143}, "bond_order": 0.99, "relaxed_force_constant_N_per_m": 260, "ligand's_intrinsic_charge_e": -0.38}, {"ligand": "Cl", "count": 2, "distances_Å": {"V–Cl": 2.154}, "bond_order": 0.94, "relaxed_force_constant_N_per_m": 244, "ligand's_intrinsic_charge_e": -0.4}], "angles_degrees": {"Cl–V–Cl": [114, 123]}, "centre's_charge_e": {"intrinsic": 1.19, "Bader": 1.69}, "centre's_intrinsic_spin_population": 2.1, "dipole_moment_D": 0.61, "highest_filled_level_eV": -7.94, "orbital_gap_eV": 3.92, "zero_point_energy_kJ_per_mol": 9.8, "entropy_at_298_K_J_per_mol_K": 342, "strongest_harmonic_infrared_bands_[cm⁻¹,km/mol]": [[457, 253], [515, 155]], "atoms_Å": "V 0.000 0.000 0.000; Cl -0.416 1.037 -1.829; Cl -1.446 -0.212 1.583; Cl 1.902 -0.922 0.418"}}, {"species": "Cl", "name": "chlorine atom", "formula": "Cl", "smiles": "[Cl]", "spin": "doublet", "⟨S²⟩_in_ωB97M-V": 0.752}], "notes_on_the_results": {"doubts": ["The DFT code warned of VCl3 in CCSD(T) (reference not lowest), so that method's value is less sure."]}, "run_times": ["search over shapes, conformers and spins, with the learned potential OrbMol-v2, 2 runs (4 to 5 atoms): 16 s each on 4 vCPUs (AMD EPYC).", "PBE0-D3(BJ) relaxations and vibrations, in the DFT code, 3 runs (1 to 5 atoms): 5 to 1,504 s each on 4 vCPUs (AMD EPYC, Intel Xeon).", "single points in four functionals, with PBE0's charges and bond orders, in the DFT code, 4 runs (1 to 5 atoms): 7 to 135 s each on 4 vCPUs (AMD EPYC, Intel Xeon).", "CCSD(T) in a triple-zeta basis, and MP2 in a quadruple-zeta one, in the DFT code, 3 runs (4 to 5 atoms): 138 to 692 s each on 8 vCPUs (AMD EPYC).", "CCSD(T) in a triple-zeta basis, and MP2 in a quadruple-zeta one, in the DFT code (1 atoms): 4 s on 4 vCPUs (AMD EPYC).", "PBE0-D3(BJ) single points of the two unrelaxed fragments, in the DFT code (4 atoms): 12 s on 4 vCPUs (AMD EPYC)."]}